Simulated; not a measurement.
{"formula": "TiNiGa", "space_group": "P-62m", "property": "magnetic moments under pressure", "method": {"name": "r²SCAN, from cells of slightly less and more volume with the shape and atoms relaxed, at 0 K", "program": "dft", "known_error": "In our tests of r²SCAN on three strongly magnetic metals, the net moment's fall with pressure was within 12% of the measured one in two of them, but three times too small in YFe₂, and in 29 crystals whose d ln m/d ln V was 1 or more, another meta-GGA found no magnetic order in half, and typically differed by a factor of two in the rest."}, "caution": "Some of these results are doubtful; see the notes after them.", "structure": {"cell": {"a": 6.818, "c": 3.04}, "sites": [["Ti", "3f", 0.3897, 0, 0], ["Ni", "1a", 0, 0, 0], ["Ni", "2d", "1/3", "2/3", 0.5], ["Ga", "3g", 0.7242, 0, 0.5]], "relaxed_in": "r²SCAN", "starting_structure": "a measured one from the Crystallography Open Database"}, "values": {"log_moment_slope_with_log_volume": -1.18, "hydrostatic_bulk_modulus_GPa": 160}, "ground_state": {"method": "r²SCAN", "program": "dft", "energy_above_hull_meV_per_atom": 0, "magnetic_order": "ferromagnetic", "kind_of_order_is_decided_in_this_method": false}, "notes_on_the_results": {"notes": ["With 2% less and more volume (steps of 0.02 in ln V), and the shape and atoms relaxed, in the same magnetic order, the pressure changes by +3.33 and −3.05 GPa, which is a bulk modulus of 160 GPa. Each 1% of volume changes a by 0.23% and c by 0.54%.", "The integral of the spin density's size, which is 0.14 μB per atom, changes by +1.93% when squeezed and by −2.78% when stretched, so d ln m/d ln V is −1.18. The net moment changes by +0.008 and −0.011 μB per formula unit.", "Its elastic constants didn't settle whether the structure is mechanically stable, and these results are for it with its symmetry kept.", "The remaining notes are on the crystal's structure and ground state.", "Learned potentials relaxed some other structures of this formula and put them higher, and DFT didn't calculate them, so one may still be lower.", "The magnetic order is undecided, since the lowest states are too close to rank with confidence. DFT often gives a metal weak moments that the real one lacks, so this one's may not be real."]}, "run_times": {"this_property": ["r²SCAN relaxation in a fixed cell, 7 runs (9 atoms, 1,024 k-points, spin-polarised): from 18 s (1 step) to 36 s (3 steps) on 16 vCPUs (AMD EPYC), summing to 3.0 min."]}}